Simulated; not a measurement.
{"formula": "Ru2TiGe", "space_group": "Fm-3m", "property": "effective masses", "method": {"name": "r²SCAN without spin–orbit coupling or phonons, as the bare bands' conductivity masses, averaged over each edge's carriers at 300 K", "program": "The DFT code and BoltzTraP2 26.3.1", "known_error": "Our tests don't cover masses that fail their checks, or that are from a gap under 0.1 eV."}, "notes": ["Carrier masses, by BoltzTraP2 on the DFT code's bands in r²SCAN without spin–orbit coupling, whose gap is 0.07 eV. They are averaged over the carriers in all of a band edge's valleys at 300 K, with one relaxation time. The figures in these notes are only a guide, and aren't given as values.", "The remaining notes are on the crystal's structure and ground state.", "In an intermetallic compound, boride, carbide or silicide of a transition metal, the gap in r²SCAN can be too wide as well as too narrow."], "caution": "Some of these results are doubtful; see the notes after them.", "values": {"electron_mass_mₑ": null, "hole_mass_mₑ": null}, "structure": {"cell": {"a": 6.039}, "sites": [["Ru", "8c", 0.25, 0.25, 0.25], ["Ti", "4a", 0, 0, 0], ["Ge", "4b", 0.5, 0.5, 0.5]], "relaxed_in": "r²SCAN", "starting_structure": "a calculated one from the Materials Cloud three-dimensional crystals database, as copied in the data set Massive Atomic Diversity"}, "ground_state": {"method": "r²SCAN", "program": "dft", "energy_above_hull_meV_per_atom": 0, "magnetic_order": "none"}, "notes_on_the_results": {"notes": ["Electrons, whose edge lies at X: 0.54 mₑ in all directions. Their density-of-states mass, with all bands and valleys, is 1.09 mₑ. At the edge's own wavevector, the next band lies 0.23 eV higher. Among the states within 0.1 eV of the edge, that vertical distance falls to about 0.13 eV.", "Holes, whose edge lies at Γ: 0.19 mₑ in all directions. Their density-of-states mass, with all bands and valleys, is 0.44 mₑ. Three bands meet at the edge.", "With a gap under 0.1 eV the masses are unsure, since a slight error in the levels could close it, or change a light mass greatly."]}, "run_times": {"this_property": ["r²SCAN single point with band energies, 6 runs (4 atoms, 9×9×9 k-mesh): from 2 s (bands at 45 k-points) to 15 s (bands at 320 k-points) on 4 vCPUs, summing to 40 s.", "BoltzTraP2, band interpolation and Boltzmann transport (4 atoms, 5 bands, 313 irreducible k-points): 22 s on 4 vCPUs (AMD EPYC).", "Together these used 4.1 vCPU-minutes."]}}